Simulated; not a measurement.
{"material": "amorphous SiO₂", "defect": "Lu in place of Si", "method": "These results are calculated by density functional theory, in the hybrid HSE06 unless a key names another functional. The film is modelled by 6 periodic cells, with no surface, which were chosen from 12 for a low energy, a wide gap and few dangling bonds. First the learned potential PET-MAD-S 1.6 quenched them from the melt at about 80 K/ps, with springs to keep hot anions from pairing. r²SCAN then aged each by keeping whichever of over 100 local disturbances lowered it, and r²SCAN+rVV10 relaxed it to zero stress. Plain r²SCAN then relaxed its atoms once more. Each site is a random Si atom of a cell. The film only relaxes about the defect, and isn't melted or annealed with it, so an impurity that was there during growth may be bonded otherwise. Our plane-wave PAW DFT code relaxed each charge at fixed volume and spin, first in r²SCAN (500 eV) from distorted starts and from the neighbouring charges' structures, and then in HSE06 (450 eV) from the best of those, at the k-point (¼, ¼, ¼), with Γ too for the band edges. Spin–orbit coupling and zero-point motion are left out. Charged cells have Kumagai and Oba's correction, and vertical levels that of Gake et al., both in our own code, with the film's dielectric constants from perturbation theory in r²SCAN, at Γ in one to three of its cells.", "known_error": "In our tests, mostly on vacancies, H and main-group guests in oxides and nitrides, a site's thermodynamic level in HSE06 moved by 0.05 eV in VASP at the same structures (root mean square), by 0.2 in a cell four times as large, and by 0.2 with 60% more starts, which moved a mean of six sites by 0.1. Most hardly moved, and a few by 1 eV or more. Those starts moved HSE06's vertical levels by 0.4 eV, and formation energies in both HSE06 and r²SCAN by 0.2, apart from two sites in Si₃N₄. Where we compared them, HSE06's gaps of such cells lay from about 1.5 eV under measured ones (SiO₂ and AlN) to about 1 over (Nb₂O₅), so whether a level near an edge is in a real film's gap isn't settled.", "check_against_measurements": "In HSE06, eleven vertical levels in amorphous oxides were 0.9 eV from measured absorption, photoemission and detrapping energies (root mean square), which misses our bar of 0.6, though an absorption also has the attraction that these leave out. The error in a change was 1.2 eV, against 2.1 for predicting none. HSE06's thermodynamic levels in two silicate glasses failed against redox potentials in melts: under 80% of pairs were in order, and changes were worse than predicting none. A melt compensates each charge and these cells don't, and the errors follow the defect's charge, by about 1 eV for each unit.", "warnings": ["Some of these results are doubtful; see the notes after them."], "definitions": "A level is the Fermi level at which two relaxed charges are equal in energy, whatever barrier lies between them. A vertical level keeps the atoms of its first charge, and has no attraction between electron and hole. Each method's edges are its own highest filled and lowest empty levels of the same cell with nothing added. They can be tail states, and they and the film's own traps can lie on the miscoordinated atoms that a fast quench leaves. U is the level at which a charge gains an electron less that at which it loses one. It is given only at sites where every carrier is on or beside the defect, and the spin on the Lu changes in both steps with no bond between anions made or broken, so its mean needn't be the difference of the mean levels. A carrier counts as spread if under about half of it lies in a sphere of 15 atoms' volume. So small a cell can't hold a shallow, hydrogen-like state. A state with no unpaired electron is spin-restricted. Each method has its own state of each charge, which is the lowest that it found, except that one with a spread carrier has to be 0.7 eV lower to count, and one with a carrier trapped elsewhere 0.5 eV. Charges that weren't tried can be lower, as the film itself can trap further carriers. A bond is any contact within 0.45 Å of the covalent radii's sum that no third atom bridges at over 80°. Formation energies have the Fermi level at the method's own valence edge, and exchange atoms with hcp Lu and Si. They leave out what the glass itself gained, where undoing the defect shows a gain. If the Lu held all the change, its formal valence would be the charge plus 4.", "charges_tried": ["0", "−1"], "sites": 6, "levels": [{"charges": "0/−1", "above_valence_edge_in_hse06_ev": {"mean": 1.98, "standard_deviation": 0.31, "sites": 6}, "below_conduction_edge_in_hse06_ev": {"mean": 5.51, "standard_deviation": 0.32, "sites": 6}, "above_valence_edge_by_site_in_hse06_ev": [2.09, 1.57, 1.84, 2.46, 2.09, 1.8], "above_valence_edge_in_r2scan_ev": {"mean": 1.3, "standard_deviation": 0.29, "sites": 6}, "notes_on_hse06": ["At all 6 sites the spin changes on the atoms beside the Lu, and hardly on the Lu itself."]}], "vertical_levels": [{"from_charge": "0", "to_charge": "−1", "above_valence_edge_in_hse06_ev": {"mean": 4.03, "standard_deviation": 0.63, "sites": 6}, "below_conduction_edge_in_hse06_ev": {"mean": 3.46, "standard_deviation": 0.63, "sites": 6}, "above_valence_edge_by_site_in_hse06_ev": [4.3, 3.23, 3.46, 4.68, 3.79, 4.73]}, {"from_charge": "−1", "to_charge": "0", "above_valence_edge_in_hse06_ev": {"mean": 0.83, "standard_deviation": 0.12, "sites": 6}, "below_conduction_edge_in_hse06_ev": {"mean": 6.66, "standard_deviation": 0.13, "sites": 6}, "above_valence_edge_by_site_in_hse06_ev": [0.9, 0.65, 0.85, 0.86, 0.97, 0.74]}], "states_in_hse06": [{"charge": "0", "sites_by_where_its_carriers_lie": {"on or beside the defect": 6}, "sites_where_it_is_the_lowest_of_the_charges_tried_somewhere_in_the_gap": 6, "sites_by_unpaired_electrons": {"1": 6}, "sites_by_element_with_most_spin": {"O": 6}, "spin_on_the_added_Lu_where_the_state_has_unpaired_electrons": {"mean": -0.01, "standard_deviation": 0.0, "sites": 6}, "bonds_of_the_added_Lu": {"O": {"mean_number": 4.8, "mean_length_angstrom": 2.2}}, "formation_energy_in_r2scan_ev": {"mean": 2.08, "standard_deviation": 0.29, "sites": 6}}, {"charge": "−1", "sites_where_it_is_the_lowest_of_the_charges_tried_somewhere_in_the_gap": 6, "sites_by_unpaired_electrons": {"0": 6}, "bonds_of_the_added_Lu": {"O": {"mean_number": 4.3, "mean_length_angstrom": 2.11}}, "formation_energy_in_r2scan_ev": {"mean": 3.37, "standard_deviation": 0.34, "sites": 6}}], "film": {"cells": 6, "atoms_in_a_cell": {"O": 72, "Si": 36}, "atoms_of_all_its_cells_by_number_of_bonds_in_r2scan": {"O": {"2": 432}, "Si": {"4": 216}}, "density_in_r2scan_rvv10_g_per_cm3": 2.26, "static_dielectric_constant_in_r2scan": 3.8, "electronic_dielectric_constant_in_r2scan": 2.14, "gap_in_hse06_ev": 7.49, "gap_in_r2scan_ev": 6.37, "cells_found_to_trap_one_hole_stably_with_nothing_added_in_hse06": "2 of 6", "cells_found_to_trap_one_electron_stably_with_nothing_added_in_hse06": "1 of 6"}, "notes_on_the_results": {"warnings": ["HSE06 often shares a hole between two O in silica, as at five of our six sites of Al there, where spin resonance finds it on one."]}, "run_times": ["a batch of r²SCAN relaxations in our DFT code, 55 runs (108 atoms): 15 to 680 s each on 16 vCPUs (AMD EPYC, Intel Xeon).", "a batch of r²SCAN single points in our DFT code, 6 runs (108 atoms): 9 to 12 s each on 16 vCPUs (AMD EPYC).", "a batch of HSE06 relaxations in our DFT code, 29 runs (108 atoms): 67 to 1,847 s each on 16 vCPUs (AMD EPYC).", "a batch of HSE06 single points in our DFT code, 12 runs (108 atoms): 28 to 401 s each on 16 vCPUs (AMD EPYC)."]}